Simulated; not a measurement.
{"formula": "CuSi2P3", "space_group": "Cc", "property": "spin–orbit splittings at the band edges", "method": {"name": "r²SCAN with spin–orbit coupling", "program": "dft", "known_error": "In our tests on 11 semiconductors with no atom heavier than tellurium, r²SCAN's split-off energies were typically 5% under the measured ones (in Carrier and Wei, arXiv:cond-mat/0403409), while its gaps are usually too narrow, and its spin splittings have had only one test against measurement (Sakano et al., arXiv:1205.3005)."}, "notes": ["The bands, and so the gap, were made self-consistent with spin–orbit coupling, with no atom moved.", "Coordinates of k are in the reciprocal axes of the conventional cell."], "structure": {"cell": {"a": 6.383, "b": 11.104, "c": 6.389, "beta": 109.06}, "sites": [["Cu", "4a", 0, 0.0859, 0], ["Si", "4a", 0.0054, 0.249, 0.4969], ["Si", "4a", 0.4834, 0.0824, 0.4958], ["P", "4a", 0.1176, 0.0832, 0.3728], ["P", "4a", 0.1245, 0.2527, 0.8769], ["P", "4a", 0.1267, 0.4183, 0.3739]], "relaxed_in": "r²SCAN", "starting_structure": "a calculated one from the Alexandria database"}, "values": {"r²SCAN_gap_without_the_coupling_eV": 0.52, "r²SCAN_gap_with_the_coupling_eV": 0.52, "valence_top_at": "zone-boundary point k = (0, 1, 0)", "conduction_bottom_at": "zone-boundary point k = (0, 1, 0)", "valence_spin_splitting_meV": 1, "valence_spin_splitting_coefficient_α_eV_Å": "under 0.05", "conduction_spin_splitting_meV": 0, "conduction_spin_splitting_coefficient_α_eV_Å": "under 0.05"}, "ground_state": {"method": "r²SCAN", "program": "dft", "energy_above_hull_meV_per_atom": 0, "magnetic_order": "none"}, "notes_on_the_results": {"notes": ["Without the coupling, neither edge is a threefold level that lies clear of the other bands, so no split-off energy is given.", "Spins at the valence edge: the band's two branches lie 1.3 meV apart. The edge lies 0.041 Å⁻¹ from the zone-boundary point k = (0, 1, 0), where time reversal makes them meet, and under 1 meV higher than the band there. Near that point they have no splitting that is linear in k, or one with a coefficient under 0.05 eV Å.", "Spins at the conduction edge: the band's two branches lie within 1 meV of each other. Near the zone-boundary point k = (0, 1, 0) they have no splitting that is linear in k, or one with a coefficient under 0.05 eV Å.", "The remaining notes are on the crystal's structure and ground state.", "At its size, the gap in r²SCAN is typically 20 to 40% too narrow, by our tests, and can be under half the real one."]}, "run_times": {"this_property": ["r²SCAN+SOC single point with band energies (12 atoms, 80 k-points, with a search for the band edges): 4.7 min on 16 vCPUs (AMD EPYC)."]}}